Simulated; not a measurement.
{"formula": "Sr3Pd3Si2", "space_group": "Pnma", "property": "Bader charges", "method": {"name": "r²SCAN, with Bader's analysis of the density", "program": "our DFT code", "known_error": "In our tests on over 100 crystals, our DFT code's and VASP's mean charges of an element differed by 0.01 e in the median, and by about 0.3 e at most, in perchlorates, where our DFT code's match a calculation with all the electrons."}, "notes": ["Sites are numbered by element in the order of the structure's list, and are given only where an element's atoms differ by 0.05 e or more.", "A Bader charge is not an oxidation state: in a salt it's usually smaller, and in an alloy it also counts how the atoms share the space.", "Our own script averages the atoms' charges, and gives any maximum of the density on a bond between two like atoms of a non-metal or metalloid to those atoms.", "Electrons between the atoms, as in an electride, count as an atom's unless the density has a maximum there."], "structure": {"cell": {"a": 8.01, "b": 15.033, "c": 6.204}, "sites": [["Sr", "4c", 0.1556, 0.25, 0.1107], ["Sr", "8d", 0.0158, 0.1068, 0.6386], ["Pd", "4c", 0.3121, 0.25, 0.5403], ["Pd", "8d", 0.1455, 0.039, 0.1104], ["Si", "8d", 0.1457, 0.5925, 0.8689]], "relaxed_in": "r²SCAN", "starting_structure": "a calculated one from the Alexandria database"}, "values": {"mean_charges_e": {"Sr": 1.33, "Pd": -1.19, "Si": -0.21}, "charges_of_unlike_sites_e": {"Sr1": 1.29, "Sr2": 1.34, "Pd1": -1.44, "Pd2": -1.06}, "mean_basin_volumes_Å3": {"Sr": 20.0, "Pd": 28.2, "Si": 21.0}}, "ground_state": {"method": "r²SCAN", "program": "our DFT code", "energy_above_hull_meV_per_atom": 19, "magnetic_order": "none"}, "run_times": {"this_property": ["Our DFT code, r²SCAN single point with Bader charges (32 atoms, 126 k-points): 58 s on 16 vCPUs (Intel Xeon)."]}}